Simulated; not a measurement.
{"formula": "Ba3Ge2N2", "space_group": "P2_1/m", "property": "plasma frequency and Fermi velocity", "method": {"name": "r²SCAN+rVV10", "program": "The DFT code and BoltzTraP2 26.3.1", "known_error": "In our tests on 28 metals, its plasma frequencies missed the measured ones by 13% in the median and were mostly too high, most of all in the magnets Fe and FeSn, at 1.7 and 2.6 times the measured."}, "notes": ["BoltzTraP2 interpolated the bands from 426 irreducible k-points. The sums over the Fermi surface are at 300 K, without spin–orbit coupling. The plasma frequency is Drude's, unscreened. All electrons are taken to have one mean free path λ, which isn't calculated. Correlations that make electrons heavier are left out."], "caution": "Some of these results are doubtful; see the notes after them.", "structure": {"cell": {"a": 9.628, "b": 4.016, "c": 10.111, "beta": 113.67}, "sites": [["Ba", "2e", 0.0284, 0.25, 0.1738], ["Ba", "2e", 0.6158, 0.25, 0.8571], ["Ba", "2e", 0.8129, 0.25, 0.4414], ["Ge", "2e", 0.2469, 0.25, 0.8468], ["Ge", "2e", 0.4222, 0.25, 0.4453], ["N", "2e", 0.0702, 0.25, 0.6756], ["N", "2e", 0.1809, 0.25, -0.0016]], "relaxed_in": "r²SCAN+rVV10", "starting_structure": "a measured one from the Crystallography Open Database"}, "values": {"plasma_frequency_eV": 1.97, "rms_fermi_velocity_1e5_m_per_s": 4.4, "resistivity_times_mean_free_path_1e-16_ohm_m2": 56.1, "lowest_plasma_frequency_eV": 0.39, "highest_plasma_frequency_eV": 3.32, "resistivity_times_mean_free_path_along_best_axis_1e-16_ohm_m2": 19.7, "resistivity_times_mean_free_path_along_worst_axis_1e-16_ohm_m2": null}, "ground_state": {"method": "r²SCAN+rVV10", "program": "dft", "energy_above_hull_meV_per_atom": 0, "magnetic_order": "none"}, "notes_on_the_results": {"notes": ["The plasma frequency is 3.32 eV along b, 0.65 at 30° from the normal to the ab plane and 0.39 at 30° from a, with a root mean square of 1.97.", "The resistivity times λ is 19.7 × 10⁻¹⁶ Ω m² along b, 533 at 28° from the normal to the ab plane and 1400 at 28° from a, with a harmonic mean of 56.1. A product of over 999 isn't given as a value, since it is only rough, and the k-mesh's noise can make it far too low.", "Its free electrons move almost only along one direction. Such a metal often opens a gap by a Peierls distortion, which needs a larger cell or less symmetry than the relaxation allows."]}, "run_times": {"this_property": ["r²SCAN+rVV10 single point with band energies, 5 runs (14 atoms, 120 k-points): from 14 s (bands at 59 k-points) to 53 s (bands at 320 k-points) on 16 vCPUs (AMD EPYC), summing to 3.0 min.", "BoltzTraP2, band interpolation and Boltzmann transport, 3 runs (14 atoms, 3 bands): from 3 s (59 irreducible k-points) to 3 s (426 irreducible k-points) on 4 vCPUs (AMD EPYC), summing to 9 s.", "Together these used 49 vCPU-minutes."]}}